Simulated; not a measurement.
{"formula": "CoRuF5", "space_group": "C2/c", "property": "lattice thermal conductivity", "of": {"temperature_K": 300}, "method": {"name": "harmonic phonons by finite displacements in r²SCAN+U", "program": "Our DFT code for the forces and phonopy 4.13 for the interpolation, with our own scripts for the force constants and sums", "known_error": "In our tests of r²SCAN, 11 of 136 crystals with a measured structure had an imaginary mode, and in 7 crystals whose lowest mode was at 20i to 73i cm⁻¹, VASP's lay within 9 cm⁻¹ of it."}, "notes": ["Its magnetic state has less symmetry than its space group, as has any distortion that comes with it, which can split modes, and where it makes two kinds of one named point, the softer is listed.", "Wavevectors q are in the reciprocal axes of the conventional cell.", "The remaining notes are on the crystal's structure and ground state.", "r²SCAN+U can choose the wrong magnetic order, or give one to a crystal that really has none."], "caution": "Some of these results are doubtful; see the notes after them.", "values": {"conductivity_W_per_m_K": null}, "structure": {"cell": {"a": 8.572, "b": 6.304, "c": 7.428, "beta": 114.78}, "sites": [["Co", "4e", 0, 0.4719, 0.25], ["Ru", "4a", 0, 0, 0], ["F", "4e", 0, 0.1315, 0.25], ["F", "8f", 0.0295, 0.3055, 0.961], ["F", "8f", 0.2513, 0.4557, 0.3577]], "relaxed_in": "r²SCAN+U (U = 2.3 eV on Co)", "starting_structure": "a calculated one from the Alexandria database"}, "ground_state": {"method": "r²SCAN+U", "program": "our DFT code", "energy_above_hull_meV_per_atom": 75, "magnetic_order": "antiferromagnetic", "kind_of_order_is_decided_in_this_method": false}, "notes_on_the_results": {"notes": ["No conductivity was calculated, since the Boltzmann equation needs every phonon to be real.", "There are imaginary modes at 3 of the 8 wavevectors that were calculated. The lowest calculated mode is 40i cm⁻¹ at q = (1/2, 1/2, 0). It has 98% of its kinetic energy on F. F moves furthest. So the crystal would distort at 0 K, unless zero-point motion prevents it. Heat can make such a structure stable, which harmonic phonons can't show.", "The remaining notes are on the crystal's structure and ground state.", "The magnetic order is undecided, since the lowest states are too close to rank with confidence.", "The gap depends on the order: in r²SCAN+U and on the same k-points, another state, with a net moment of 4.0 μB per formula unit, has a gap that is 0.14 eV narrower.", "The crystal has moments on Ru, which has no U, and in our tests on such compounds the gap in r²SCAN+U was typically a third of HSE06's.", "The ground state leaves out spin–orbit coupling, which is strong on Ru, and can change or remove the moments, and with them the order and any gap."]}, "run_times": {"this_property": ["Our DFT code, r²SCAN+U single point, 207 runs (spin-polarised): from 69 s (28 atoms, 192 k-points) to 5.0 min (56 atoms, 96 k-points) on 16 vCPUs, summing to 9.7 h.", "Our DFT code, PBEsol+U single point, 3 runs (28 atoms, spin-polarised): from 11 s (30 k-points) to 41 s (120 k-points) on 16 vCPUs (AMD EPYC), summing to 64 s.", "Our DFT code, PBEsol+U search for the lowest filling of the orbitals (28 atoms, 8 k-points, spin-polarised, light settings): 5.5 min on 4 vCPUs (AMD EPYC).", "Our DFT code, PBEsol+U relaxation (28 atoms, 30 k-points, spin-polarised, 9 steps): 26 s on 16 vCPUs (AMD EPYC).", "Our DFT code, PBEsol+U single point with band energies, 2 runs (28 atoms, 120 k-points, spin-polarised): 32 s (bands at 52 k-points) and 42 s (bands at 111 k-points) on 16 vCPUs (AMD EPYC).", "Our DFT code, PBEsol+U DFPT permittivity and Born charges with their ground state (28 atoms, 60 k-points, 240-point k-mesh for the field's response in a reduced basis, spin-polarised): 8.4 min on 32 vCPUs (AMD EPYC).", "phonopy, phonon spectrum and thermal properties from given force constants (14 atoms): 9 s on 4 vCPUs (AMD EPYC).", "phonopy, phonon density of states from given force constants (14 atoms): 4 s on 4 vCPUs (AMD EPYC).", "Together these used 161 vCPU-hours."]}}